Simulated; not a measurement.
{"formula": "La4SnBiSe2", "space_group": "P2/m", "property": "plasma frequency and Fermi velocity", "method": {"name": "r²SCAN+rVV10", "program": "The DFT code and BoltzTraP2 26.3.1", "known_error": "In our tests on 28 metals, its plasma frequencies missed the measured ones by 13% in the median and were mostly too high, most of all in the magnets Fe and FeSn, at 1.7 and 2.6 times the measured."}, "notes": ["BoltzTraP2 interpolated the bands from 605 irreducible k-points. The sums over the Fermi surface are at 300 K, without spin–orbit coupling. The plasma frequency is Drude's, unscreened. All electrons are taken to have one mean free path λ, which isn't calculated. Correlations that make electrons heavier are left out."], "values": {"plasma_frequency_eV": 3.02, "rms_fermi_velocity_1e5_m_per_s": 5.97, "resistivity_times_mean_free_path_1e-16_ohm_m2": 32.3, "lowest_plasma_frequency_eV": 2.98, "highest_plasma_frequency_eV": 3.04, "resistivity_times_mean_free_path_along_best_axis_1e-16_ohm_m2": 31.5, "resistivity_times_mean_free_path_along_worst_axis_1e-16_ohm_m2": 33.3}, "structure": {"cell": {"a": 7.708, "b": 4.519, "c": 7.834, "beta": 109.71}, "sites": [["La", "2m", 0.26, 0, 0.758], ["La", "2n", 0.2574, 0.5, 0.2485], ["Sn", "1a", 0, 0, 0], ["Bi", "1f", 0, 0.5, 0.5], ["Se", "1e", 0.5, 0.5, 0], ["Se", "1g", 0.5, 0, 0.5]], "relaxed_in": "r²SCAN+rVV10", "starting_structure": "a calculated one from the Alexandria database"}, "ground_state": {"method": "r²SCAN+rVV10", "program": "dft", "energy_above_hull_meV_per_atom": 24, "magnetic_order": "none"}, "notes_on_the_results": {"notes": ["The plasma frequency is 3.04 eV along b, 3.04 normal to the bc plane and 2.98 along c, with a root mean square of 3.02. On their own k-mesh, these sums have 0.31 states per eV and atom at the Fermi level.", "The resistivity times λ is 31.5 × 10⁻¹⁶ Ω m² along b, 32.3 along [101] and 33.3 along [10−1], with a harmonic mean of 32.3."]}, "run_times": {"this_property": ["r²SCAN+rVV10 single point with band energies, 5 runs (8 atoms, 168 k-points): from 14 s (bands at 90 k-points) to 31 s (bands at 605 k-points) on 16 vCPUs (AMD EPYC), summing to 1.8 min.", "BoltzTraP2, band interpolation and Boltzmann transport, 3 runs (8 atoms, 3 bands): from 3 s (241 irreducible k-points) to 4 s (90 irreducible k-points) on 4 vCPUs (AMD EPYC), summing to 10 s.", "Together these used 29 vCPU-minutes."]}}